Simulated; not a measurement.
{"formula": "LaTiO3", "space_group": "R-3c", "property": "altermagnetism and spin splitting", "method": {"name": "r²SCAN+U (U = 1.4 eV on Ti)", "program": "dft", "known_error": "Its classing of a given order agreed with a second analysis for all 137 antiferromagnets in our tests, and r²SCAN overstated the largest splitting by 40% in the one metal that we set against photoemission (Yang et al., arXiv:2405.12575)."}, "notes": ["These values belong to the calculated collinear order, which may well not be the real one, and another order would have others.", "In the calculated order, spins are opposed in all of the Ti–Ti pairs at 3.98 Å and in none at 5.49 Å. The real crystal's pattern can be another.", "The remaining notes are on the crystal's structure and ground state.", "r²SCAN+U can choose the wrong magnetic order, or give one to a crystal that really has none.", "A U can give moments to a compound with one d electron that really has none, as it does the metal SrVO₃, and VO₂, whose ions really pair."], "values": {"is_altermagnet": true, "largest_spin_moment_within_a_sphere_μB": 0.64, "wave_type": "g", "mean_splitting_in_the_top_1_eV_of_filled_states_eV": 0.003, "mean_splitting_in_the_bottom_1_eV_of_empty_states_eV": 0.018, "largest_splitting_in_those_filled_states_eV": 0.011, "is_clearly_below_other_sorts_of_order": false, "best_other_order_less_best_altermagnet_meV_per_magnetic_atom": null}, "measured": ["Measured on LaTiO3 (orthorhombic, Pnma): ordered moment 0.46 μB (for Ti).", "Measured on LaTiO3 (orthorhombic, Pnma): ordered moment 0.45 μB (for Ti, 10 K).", "Measured on LaTiO3 (orthorhombically distorted perovskite, Pnma): ordered moment 0.46 μB (for Ti, neutron scattering)."], "structure": {"cell": {"a": 5.749, "c": 13.13}, "sites": [["La", "6a", 0, 0, 0.25], ["Ti", "6b", 0, 0, 0], ["O", "18e", 0.4184, 0, 0.25]], "relaxed_in": "r²SCAN+U (U = 1.4 eV on Ti)", "starting_structure": "a calculated one from the Open Quantum Materials Database"}, "ground_state": {"method": "r²SCAN+U", "program": "dft", "energy_above_hull_meV_per_atom": 11, "magnetic_order": "antiferromagnetic"}, "notes_on_the_results": {"notes": ["It is an altermagnet, of g-wave type. No translation or inversion takes one spin's atoms to the other's, but a twofold rotation does. So the two spins' bands are split, with a sign that changes across four surfaces through Γ. Of the orders that were searched, the best that isn't an altermagnet came out no higher than it. An order that alternates from cell to cell is no altermagnet. For each of the 3 distinct ways to double the cell, the one that is most like this order was also run, with no atom moved from this order's own relaxed structure. The lowest of those, which alternates across the (012) planes, lies 5.7 meV per Ti higher.", "The splittings leave out spin–orbit coupling, and are between each band and the same band of the other spin at its k-point. A mean splitting is over a mesh of 1,009 k-points that is skewed to keep off the planes where symmetry allows no splitting. The largest splitting found in the top 1 eV of the filled states is 0.011 eV, between −0.16 and −0.15 eV from the valence top, at a point near k = (0.14, 0.34, 0.18). Bands are paired in order of energy, which understates a splitting where they cross. Here k is in the reciprocal axes of the conventional cell.", "The remaining notes are on the crystal's structure and ground state.", "The crystal lies 11 meV per atom above another structure of this formula, a measured one (COD 1532652) in space group Pnma."]}, "run_times": {"this_property": ["r²SCAN+U single point with band energies (10 atoms, 432 k-points, bands at 504 k-points, spin-polarised): 27 s on 16 vCPUs (AMD EPYC).", "r²SCAN+U single point, 2 runs (spin-polarised): 16 s (10 atoms, 6×6×6 k-mesh) and 25 s (20 atoms, 108 k-points) on 4 vCPUs (AMD EPYC).", "r²SCAN+U single point, 2 runs (20 atoms, 108 k-points, spin-polarised): 18 to 22 s each on 16 vCPUs (AMD EPYC).", "Together these used 21 vCPU-minutes."]}}